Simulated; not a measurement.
{"series": "XPS lines: the dangling bonds of one stack, in a stack of Al-doped HfO₂/SiO₂ on Si(001)", "what_changes": "its site. The atom with the hole differs too, as each member says", "about": "These values are gathered from the members' own records, and the series may have further members that aren't given here. A pair of members is compared in the methods that have both. The methods disagree on it if two put it in opposite orders, each by more than any stated margin, and it's otherwise too close to tell if one is within that margin. Signs are counted likewise. A percentage is null where the mean size is within the margin. Agreement between methods doesn't show that they're right.", "quantities": [{"quantity": "the change that the defect makes in an atom's O 1s binding energy, in eV, with the defect in charge −1", "methods_and_checks": ["XPS binding energies by ΔSCF in VASP 6.6.1, with plane waves to 420 eV and PAW potentials, in the screened hybrid HSE06, the meta-GGA r²SCAN and the GGA PBEsol, each self-consistent. A binding energy is the total energy with one core electron taken from one atom, less the ground state's, with the atoms held. The valence electrons relax about the hole. The hole is spherical and has no spin, and the other core electrons are frozen, so there are no multiplets, spin–orbit splittings, satellites or widths. The structures were relaxed beforehand in our DFT code's HSE06. The runs have the one k-point (¼, ¼, ¼). The electron leaves the cell, and the hole's periodic images are removed by this study's own solution of Komsa and Pasquarello's model, with the layers' calculated optical permittivities. That leaves a lone hole at its nearest interface, with the thick layer on each side going on for ever, and with any layer of under 8.5 Å between them as it is. No layer has free carriers. The defect has the lowest form that a search found near its site, from starts that were built by rule or proposed by learned potentials. It's named as it was built, and its bonds show what it became. Only a few of the added and near atoms have a hole. Most near ones were picked for a bond to an added atom or for the largest change of their potential in our DFT code, so they aren't typical. Each charge has the spin that a search for lower electronic states found in our DFT code, and keeps it with the hole. Of the charges that stayed at the defect, those given are up to three that HSE06 has lowest as the Fermi level crosses the gap of Si, with the one at its top, and the neutral one of a bare O vacancy. None under −4 was tried, and those over +4 only for some impurities and added protons. The defect's own images are removed by that model too, with static permittivities, and its cell is lined up with the clean stack at the far atoms. Each binding energy is calculated as a difference from the same line in a gas, and put on an absolute scale by the measured O 1s at 539.9 eV in H₂O (as given in Huang, J. Chem. Theory Comput., 20, 7990, 2024). A shift uses no measured value. The valence edge of Si is its bulk's, at the layer's middle in the clean stack, in each functional's own bands, and a crystal's includes spin–orbit coupling. Its distance from this cell's last filled level is our DFT code's, with r²SCAN's for PBEsol. A measurement from the Fermi level is higher by that level's height over the edge. Against measurements, this study's HSE06 values (r²SCAN's at metals) were off on average by 0.32 eV (28.4%) in 55 shifts of atoms at interfaces or defects (with the right sign in 50 of the 51 of 0.3 eV or more), 0.33 eV (12.1%) in 16 shifts between layers (with the right sign in 16 of the 16 of 0.3 eV or more) and 0.42 eV (42% of a typical shift of 1 eV) in 38 lines counted from another element's or from a metal's Fermi level. Our marks are 25% with nine right signs in ten for each of the first two groups, and 0.5 eV for the third. By those, the first misses. Without GeO₂'s values, whose miss led us to change Ge's PAW file, the first group was 0.29 eV (26.6%) off, and the first misses. 49 more measured values have no calculated one. A measured peak's assignment to a bonding is itself often inferred, and some were measured on another shell, as Ga's and Ge's 3d. Of the shifts in the first two groups, O's 12 were 0.50 eV (32.1%) off. As a test of the frozen core, HSE06's shifts between gas molecules were set against all-electron ΔSCF in PySCF: O 1s was, on average over 15 shifts, 0.02 eV (1%) off. Each value is one atom's, in one small model, and atoms of one bonding differ by a few tenths of an eV in a glass. The core is frozen but for the hole."], "members": [{"member": "a dangling bond on Si, backed by three Si (built at H107), 0.3 Å into the Si from interface 1: O106, 3.3 Å from the defect's centre, with bonds to two Si", "HSE06": -0.54, "r²SCAN": -0.52, "PBEsol": -0.44}, {"member": "a dangling bond on Si, backed by three Si (built at H114), 0.4 Å into the Si from interface 4: O115, 3.2 Å from the defect's centre, with bonds to two Si", "HSE06": -0.53, "r²SCAN": -0.52, "PBEsol": -0.48}], "agreement": {"margin": 0.1, "all methods": {"on_each_member's_sign": {"agree": 2, "disagree": 0}, "on_each_pair's_order": {"agree": 0, "disagree": 0, "too_close_to_tell": 1}}, "r²SCAN against HSE06": {"on_each_member's_sign": {"agree": 2, "disagree": 0}, "on_each_pair's_order": {"agree": 0, "disagree": 0, "too_close_to_tell": 1}, "mean_difference": 0.015, "mean_absolute_difference_as_percent_of_the_mean_size": 2.8, "mean_absolute_difference_in_changes_between_members_as_percent_of_their_mean_size": null}, "PBEsol against HSE06": {"on_each_member's_sign": {"agree": 2, "disagree": 0}, "on_each_pair's_order": {"agree": 0, "disagree": 0, "too_close_to_tell": 1}, "mean_difference": 0.075, "mean_absolute_difference_as_percent_of_the_mean_size": 14.0, "mean_absolute_difference_in_changes_between_members_as_percent_of_their_mean_size": null}}}, {"quantity": "the change that the defect makes in an atom's Si 2p binding energy, in eV, with the defect in charge −1", "methods_and_checks": ["XPS binding energies by ΔSCF in VASP 6.6.1, with plane waves to 420 eV and PAW potentials, in the screened hybrid HSE06, the meta-GGA r²SCAN and the GGA PBEsol, each self-consistent. A binding energy is the total energy with one core electron taken from one atom, less the ground state's, with the atoms held. The valence electrons relax about the hole. The hole is spherical and has no spin, and the other core electrons are frozen, so there are no multiplets, spin–orbit splittings, satellites or widths. The structures were relaxed beforehand in our DFT code's HSE06. The runs have the one k-point (¼, ¼, ¼). The electron leaves the cell, and the hole's periodic images are removed by this study's own solution of Komsa and Pasquarello's model, with the layers' calculated optical permittivities. That leaves a lone hole at its nearest interface, with the thick layer on each side going on for ever, and with any layer of under 8.5 Å between them as it is. No layer has free carriers. The defect has the lowest form that a search found near its site, from starts that were built by rule or proposed by learned potentials. It's named as it was built, and its bonds show what it became. Only a few of the added and near atoms have a hole. Most near ones were picked for a bond to an added atom or for the largest change of their potential in our DFT code, so they aren't typical. Each charge has the spin that a search for lower electronic states found in our DFT code, and keeps it with the hole. Of the charges that stayed at the defect, those given are up to three that HSE06 has lowest as the Fermi level crosses the gap of Si, with the one at its top, and the neutral one of a bare O vacancy. None under −4 was tried, and those over +4 only for some impurities and added protons. The defect's own images are removed by that model too, with static permittivities, and its cell is lined up with the clean stack at the far atoms. Each binding energy is calculated as a difference from the same line in a gas, and put on an absolute scale by the measured Si 2p at 107.3 eV in SiH₄ (as given in Ozaki, arXiv:1607.05544, 2016). A shift uses no measured value. The valence edge of Si is its bulk's, at the layer's middle in the clean stack, in each functional's own bands, and a crystal's includes spin–orbit coupling. Its distance from this cell's last filled level is our DFT code's, with r²SCAN's for PBEsol. A measurement from the Fermi level is higher by that level's height over the edge. Against measurements, this study's HSE06 values (r²SCAN's at metals) were off on average by 0.32 eV (28.4%) in 55 shifts of atoms at interfaces or defects (with the right sign in 50 of the 51 of 0.3 eV or more), 0.33 eV (12.1%) in 16 shifts between layers (with the right sign in 16 of the 16 of 0.3 eV or more) and 0.42 eV (42% of a typical shift of 1 eV) in 38 lines counted from another element's or from a metal's Fermi level. Our marks are 25% with nine right signs in ten for each of the first two groups, and 0.5 eV for the third. By those, the first misses. Without GeO₂'s values, whose miss led us to change Ge's PAW file, the first group was 0.29 eV (26.6%) off, and the first misses. 49 more measured values have no calculated one. A measured peak's assignment to a bonding is itself often inferred, and some were measured on another shell, as Ga's and Ge's 3d. Of the shifts in the first two groups, Si's 36 were 0.20 eV (10.8%) off. As a test of the frozen core, HSE06's shifts between gas molecules were set against all-electron ΔSCF in PySCF: Si 2p was, on average over 5 shifts, 0.26 eV (12%) too large. Each value is one atom's, in one small model, and atoms of one bonding differ by a few tenths of an eV in a glass. The core is frozen but for the hole."], "members": [{"member": "a dangling bond on Si, backed by three Si (built at H107), 0.3 Å into the Si from interface 1: Si96, 0.0 Å from the defect's centre, with bonds to three Si", "HSE06": -1.46, "r²SCAN": -1.44, "PBEsol": -1.19}, {"member": "a dangling bond on Si, backed by three Si (built at H114), 0.4 Å into the Si from interface 4: Si4, 0.0 Å from the defect's centre, with bonds to three Si", "HSE06": -1.47, "r²SCAN": -1.45, "PBEsol": -1.24}], "agreement": {"margin": 0.1, "all methods": {"on_each_member's_sign": {"agree": 2, "disagree": 0}, "on_each_pair's_order": {"agree": 0, "disagree": 0, "too_close_to_tell": 1}}, "r²SCAN against HSE06": {"on_each_member's_sign": {"agree": 2, "disagree": 0}, "on_each_pair's_order": {"agree": 0, "disagree": 0, "too_close_to_tell": 1}, "mean_difference": 0.02, "mean_absolute_difference_as_percent_of_the_mean_size": 1.4, "mean_absolute_difference_in_changes_between_members_as_percent_of_their_mean_size": null}, "PBEsol against HSE06": {"on_each_member's_sign": {"agree": 2, "disagree": 0}, "on_each_pair's_order": {"agree": 0, "disagree": 0, "too_close_to_tell": 1}, "mean_difference": 0.25, "mean_absolute_difference_as_percent_of_the_mean_size": 17.1, "mean_absolute_difference_in_changes_between_members_as_percent_of_their_mean_size": null}}}, {"quantity": "the change that the defect makes in an atom's O 1s binding energy, in eV, with the defect in charge 0", "methods_and_checks": ["XPS binding energies by ΔSCF in VASP 6.6.1, with plane waves to 420 eV and PAW potentials, in the screened hybrid HSE06, the meta-GGA r²SCAN and the GGA PBEsol, each self-consistent. A binding energy is the total energy with one core electron taken from one atom, less the ground state's, with the atoms held. The valence electrons relax about the hole. The hole is spherical and has no spin, and the other core electrons are frozen, so there are no multiplets, spin–orbit splittings, satellites or widths. The structures were relaxed beforehand in our DFT code's HSE06. The runs have the one k-point (¼, ¼, ¼). The electron leaves the cell, and the hole's periodic images are removed by this study's own solution of Komsa and Pasquarello's model, with the layers' calculated optical permittivities. That leaves a lone hole at its nearest interface, with the thick layer on each side going on for ever, and with any layer of under 8.5 Å between them as it is. No layer has free carriers. The defect has the lowest form that a search found near its site, from starts that were built by rule or proposed by learned potentials. It's named as it was built, and its bonds show what it became. Only a few of the added and near atoms have a hole. Most near ones were picked for a bond to an added atom or for the largest change of their potential in our DFT code, so they aren't typical. Each charge has the spin that a search for lower electronic states found in our DFT code, and keeps it with the hole. Of the charges that stayed at the defect, those given are up to three that HSE06 has lowest as the Fermi level crosses the gap of Si, with the one at its top, and the neutral one of a bare O vacancy. None under −4 was tried, and those over +4 only for some impurities and added protons. The defect's own images are removed by that model too, with static permittivities, and its cell is lined up with the clean stack at the far atoms. Each binding energy is calculated as a difference from the same line in a gas, and put on an absolute scale by the measured O 1s at 539.9 eV in H₂O (as given in Huang, J. Chem. Theory Comput., 20, 7990, 2024). A shift uses no measured value. The valence edge of Si is its bulk's, at the layer's middle in the clean stack, in each functional's own bands, and a crystal's includes spin–orbit coupling. Its distance from this cell's last filled level is our DFT code's, with r²SCAN's for PBEsol. A measurement from the Fermi level is higher by that level's height over the edge. Against measurements, this study's HSE06 values (r²SCAN's at metals) were off on average by 0.32 eV (28.4%) in 55 shifts of atoms at interfaces or defects (with the right sign in 50 of the 51 of 0.3 eV or more), 0.33 eV (12.1%) in 16 shifts between layers (with the right sign in 16 of the 16 of 0.3 eV or more) and 0.42 eV (42% of a typical shift of 1 eV) in 38 lines counted from another element's or from a metal's Fermi level. Our marks are 25% with nine right signs in ten for each of the first two groups, and 0.5 eV for the third. By those, the first misses. Without GeO₂'s values, whose miss led us to change Ge's PAW file, the first group was 0.29 eV (26.6%) off, and the first misses. 49 more measured values have no calculated one. A measured peak's assignment to a bonding is itself often inferred, and some were measured on another shell, as Ga's and Ge's 3d. Of the shifts in the first two groups, O's 12 were 0.50 eV (32.1%) off. As a test of the frozen core, HSE06's shifts between gas molecules were set against all-electron ΔSCF in PySCF: O 1s was, on average over 15 shifts, 0.02 eV (1%) off. Each value is one atom's, in one small model, and atoms of one bonding differ by a few tenths of an eV in a glass. The core is frozen but for the hole."], "members": [{"member": "a dangling bond on Si, backed by three Si (built at H107), 0.7 Å into the Si from interface 1: O106, 3.3 Å from the defect's centre, with bonds to two Si", "HSE06": -0.03, "r²SCAN": -0.04, "PBEsol": -0.05}, {"member": "a dangling bond on Si, backed by three Si (built at H114), 0.7 Å into the Si from interface 4: O115, 3.3 Å from the defect's centre, with bonds to two Si", "HSE06": -0.02, "r²SCAN": -0.03}, {"member": "a dangling bond on Si, backed by two Si and one O (built at H101), 0.6 Å into the Si from interface 1: O97, 1.6 Å from the defect's centre, with bonds to two Si", "HSE06": -0.07, "r²SCAN": -0.08, "PBEsol": -0.08}, {"member": "a dangling bond on Si, backed by two Si and one O (built at H116), 0.5 Å into the Si from interface 4: O109, 1.6 Å from the defect's centre, with bonds to two Si", "HSE06": -0.09, "r²SCAN": -0.09}], "agreement": {"margin": 0.1, "all methods": {"on_each_member's_sign": {"agree": 0, "disagree": 0, "too_close_to_tell": 4}, "on_each_pair's_order": {"agree": 0, "disagree": 0, "too_close_to_tell": 6}}, "r²SCAN against HSE06": {"on_each_member's_sign": {"agree": 0, "disagree": 0, "too_close_to_tell": 4}, "on_each_pair's_order": {"agree": 0, "disagree": 0, "too_close_to_tell": 6}, "mean_difference": -0.0075, "mean_absolute_difference_as_percent_of_the_mean_size": null, "mean_absolute_difference_in_changes_between_members_as_percent_of_their_mean_size": null}, "PBEsol against HSE06": {"on_each_member's_sign": {"agree": 0, "disagree": 0, "too_close_to_tell": 2}, "on_each_pair's_order": {"agree": 0, "disagree": 0, "too_close_to_tell": 1}, "mean_difference": -0.015, "mean_absolute_difference_as_percent_of_the_mean_size": null, "mean_absolute_difference_in_changes_between_members_as_percent_of_their_mean_size": null}}}, {"quantity": "the change that the defect makes in an atom's O 1s binding energy, in eV, with the defect in charge +1", "methods_and_checks": ["XPS binding energies by ΔSCF in VASP 6.6.1, with plane waves to 420 eV and PAW potentials, in the screened hybrid HSE06, the meta-GGA r²SCAN and the GGA PBEsol, each self-consistent. A binding energy is the total energy with one core electron taken from one atom, less the ground state's, with the atoms held. The valence electrons relax about the hole. The hole is spherical and has no spin, and the other core electrons are frozen, so there are no multiplets, spin–orbit splittings, satellites or widths. The structures were relaxed beforehand in our DFT code's HSE06. The runs have the one k-point (¼, ¼, ¼). The electron leaves the cell, and the hole's periodic images are removed by this study's own solution of Komsa and Pasquarello's model, with the layers' calculated optical permittivities. That leaves a lone hole at its nearest interface, with the thick layer on each side going on for ever, and with any layer of under 8.5 Å between them as it is. No layer has free carriers. The defect has the lowest form that a search found near its site, from starts that were built by rule or proposed by learned potentials. It's named as it was built, and its bonds show what it became. Only a few of the added and near atoms have a hole. Most near ones were picked for a bond to an added atom or for the largest change of their potential in our DFT code, so they aren't typical. Each charge has the spin that a search for lower electronic states found in our DFT code, and keeps it with the hole. Of the charges that stayed at the defect, those given are up to three that HSE06 has lowest as the Fermi level crosses the gap of Si, with the one at its top, and the neutral one of a bare O vacancy. None under −4 was tried, and those over +4 only for some impurities and added protons. The defect's own images are removed by that model too, with static permittivities, and its cell is lined up with the clean stack at the far atoms. Each binding energy is calculated as a difference from the same line in a gas, and put on an absolute scale by the measured O 1s at 539.9 eV in H₂O (as given in Huang, J. Chem. Theory Comput., 20, 7990, 2024). A shift uses no measured value. The valence edge of Si is its bulk's, at the layer's middle in the clean stack, in each functional's own bands, and a crystal's includes spin–orbit coupling. Its distance from this cell's last filled level is our DFT code's, with r²SCAN's for PBEsol. A measurement from the Fermi level is higher by that level's height over the edge. Against measurements, this study's HSE06 values (r²SCAN's at metals) were off on average by 0.32 eV (28.4%) in 55 shifts of atoms at interfaces or defects (with the right sign in 50 of the 51 of 0.3 eV or more), 0.33 eV (12.1%) in 16 shifts between layers (with the right sign in 16 of the 16 of 0.3 eV or more) and 0.42 eV (42% of a typical shift of 1 eV) in 38 lines counted from another element's or from a metal's Fermi level. Our marks are 25% with nine right signs in ten for each of the first two groups, and 0.5 eV for the third. By those, the first misses. Without GeO₂'s values, whose miss led us to change Ge's PAW file, the first group was 0.29 eV (26.6%) off, and the first misses. 49 more measured values have no calculated one. A measured peak's assignment to a bonding is itself often inferred, and some were measured on another shell, as Ga's and Ge's 3d. Of the shifts in the first two groups, O's 12 were 0.50 eV (32.1%) off. As a test of the frozen core, HSE06's shifts between gas molecules were set against all-electron ΔSCF in PySCF: O 1s was, on average over 15 shifts, 0.02 eV (1%) off. Each value is one atom's, in one small model, and atoms of one bonding differ by a few tenths of an eV in a glass. The core is frozen but for the hole."], "members": [{"member": "a dangling bond on Si, backed by three Si (built at H107), 1.0 Å into the Si from interface 1: O106, 3.3 Å from the defect's centre, with bonds to two Si", "HSE06": 0.31, "r²SCAN": 0.07, "PBEsol": -0.03}, {"member": "a dangling bond on Si, backed by three Si (built at H114), 1.0 Å into the Si from interface 4: O115, 3.3 Å from the defect's centre, with bonds to two Si", "HSE06": 0.24, "r²SCAN": 0.0}, {"member": "a dangling bond on Si, backed by two Si and one O (built at H101), 1.0 Å into the Si from interface 1: O97, 1.6 Å from the defect's centre, with bonds to two Si", "HSE06": 0.85}], "agreement": {"margin": 0.1, "all methods": {"on_each_member's_sign": {"agree": 0, "disagree": 0, "too_close_to_tell": 2}, "on_each_pair's_order": {"agree": 0, "disagree": 0, "too_close_to_tell": 1}}, "r²SCAN against HSE06": {"on_each_member's_sign": {"agree": 0, "disagree": 0, "too_close_to_tell": 2}, "on_each_pair's_order": {"agree": 0, "disagree": 0, "too_close_to_tell": 1}, "mean_difference": -0.24, "mean_absolute_difference_as_percent_of_the_mean_size": 87.3, "mean_absolute_difference_in_changes_between_members_as_percent_of_their_mean_size": null}}}]}